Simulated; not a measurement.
{"formula": "Mg2Ir2AgZn5", "space_group": "P4/mbm", "property": "optical response and colour of a metal", "method": {"name": "r²SCAN", "program": "dft", "known_error": "In our tests on 21 metals, its reflectance near 633 nm missed the measured one by 4 percentage points in the median, but by 19 to 28 in copper, TiN and AuAl₂, and in an earlier test by 38 in VN."}, "notes": ["The spectrum is that of independent particles, without local fields or spin–orbit coupling. The free electrons' damping isn't calculated, but taken as 0.1 eV. The transitions between bands are smeared by 0.1 eV, and their lifetimes, which would smooth peaks and dips, are left out.", "A reflectance is a flat surface's at normal incidence, and the colour is that of its mirror reflection in daylight. They and ε are means over polarisations. The film is free-standing and has that mean ε, and the sunlight is AM1.5G. The sphere is far smaller than the wavelength, and a value for a range is a mean over photon energy. The dip is the lowest clear local minimum from 390 to 750 nm, and its place is only rough.", "The lowest plasmon is taken as the first energy at which ε₁ rises through zero with an ε₂ under 2, or under 5 if that zero is sharp. The strongest peak of energy loss can lie far higher. Over 8 eV ε₁ often grazes zero, so the plasmon can be many eV wide, and another zero could have counted. Its energy hasn't been tested against measurement."], "values": {"unscreened_plasma_energy_of_free_electrons_eV": 3.71, "least_unscreened_plasma_energy_over_polarisations_eV": 3.15, "polarisation_of_plasmon_and_onset": "along c", "lowest_plasmon_eV": 14.05, "interband_onset_eV": null, "reflectance_percent": {"450 nm": 48, "550 nm": 56, "633 nm": 62, "650 nm": 62}, "permittivity_at_633_nm": {"ε1": -7.5, "ε2": 18}, "dip_in_reflectance": {"wavelength_nm": 410, "reflectance_percent": 46}, "interband_ε2": {"0.5 eV": 99, "0.75 eV": 67, "1 eV": 59, "1.25 eV": 34, "1.5 eV": 21, "2 eV": 17, "3 eV": 11, "5 eV": 6.2}, "plasmonic_quality_−ε1/ε2_at_633_nm": 0.42, "colour_CIELAB": {"L*": 80, "a*": 1, "b*": 8, "C*": 8}, "sunlight_absorbed_by_an_opaque_piece_percent": 36, "daylight_through_a_10_nm_film_percent": 30, "width_of_hyperbolic_range_eV": 0.0, "absorption_of_a_small_sphere_in_water_um2_per_um3": {"400 to 700 nm": 20, "700 to 1350 nm": 4.5}, "mean_interband_ε2_from_800_to_2500_nm": 53}, "structure": {"cell": {"a": 8.975, "c": 3.992}, "sites": [["Mg", "4g", 0.1702, 0.6702, 0], ["Ir", "4g", 0.3755, 0.8755, 0], ["Ag", "2a", 0, 0, 0], ["Zn", "2c", 0, 0.5, 0.5], ["Zn", "8j", 0.0736, 0.2034, 0.5]], "relaxed_in": "r²SCAN", "starting_structure": "a calculated one from the Alexandria database"}, "ground_state": {"method": "r²SCAN", "program": "dft", "energy_above_hull_meV_per_atom": 90, "magnetic_order": "none"}, "notes_on_the_results": {"notes": ["The free electrons' plasma energy is 3.71 eV (3.2 across c and 4.6 along c). The plasmon is given for light polarised along c, where the crystal conducts best. With the transitions between bands, the lowest plasmon lies at 14.05 eV, where that polarisation's ε₁ rises through zero and ε₂, with the free electrons' part, is 1.1.", "For light polarised along c, the ε₂ of the transitions between bands is already over 1 at 0.3 eV, the lowest energy that is looked at, so no onset is given. A clear window, in which it stays under 1 just above the plasmon, is looked for only where the plasmon lies under 5 eV.", "The absorption of a small sphere of it in water has no strong, clear peak between 0.5 and 5 eV, but rises to 85 μm² per μm³ by 5 eV. The sphere's plasmon needs ε₁ near −3.5 and a small ε₂.", "From 0.50 eV to 0.88 eV, ε₁ is negative for one polarisation and positive for another, and that is the widest of several such stretches. But to count as hyperbolic it has to be larger in size than ε₂ in both, and no such range is 0.05 eV wide. Within that stretch it comes nearest at 0.80 eV, where ε is 4.4 + 65i across c and −50 + 71i along c."]}, "run_times": {"this_property": ["r²SCAN single point with independent-particle optics (20 atoms, 192 k-points, 96-point k-mesh for the optics, 252 bands, k·p interpolation between the k-points): 5.8 min on 4 vCPUs (Intel Xeon)."]}}